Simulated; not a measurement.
{"series": "Ir adatoms on Al(111), under strain", "what_changes": "the biaxial strain", "about": "These values are gathered from the members' own records, and the series may have further members that aren't given here. A pair of members is compared in the methods that have both. The methods disagree on it if two put it in opposite orders, each by more than any stated margin, and it's otherwise too close to tell if one is within that margin. Signs are counted likewise. A percentage is null where the mean size is within the margin. Agreement between methods doesn't show that they're right.", "quantities": [{"quantity": "barrier for hopping, in the easiest direction, in eV", "methods_and_checks": [{"for": ["3% of biaxial compression", "1.5% of biaxial compression", "1.5% of biaxial tension", "3% of biaxial tension"], "about": "Plane-wave PAW in the DFT code. Sites and paths were searched on a learned potential that was corrected to each member's first method, and were converged in every semilocal one, while any hybrid's values are single points. A barrier for hopping is the highest saddle on the lowest route that was found from the adatom's lowest site to a copy of it, less that site's energy. On flat faces, mostly of metals, r²SCAN+rVV10's barriers have a median error of 26% against 87 measurements, which misses our mark of 20%. No strained, capped, alloyed or partly covered metal was among them."}, {"for": ["no strain"], "about": "Plane-wave PAW in the DFT code. Sites and paths were searched on a learned potential that was corrected to each member's first method, and were converged in every semilocal one, while any hybrid's values are single points. A barrier for hopping is the highest saddle on the lowest route that was found from the adatom's lowest site to a copy of it, less that site's energy. On flat faces, mostly of metals, r²SCAN+rVV10's barriers have a median error of 26% against 87 measurements, which misses our mark of 20%."}], "members": [{"member": "3% of biaxial compression", "r²SCAN+rVV10": 0.255, "PBEsol": 0.201, "RPBE": 0.233}, {"member": "1.5% of biaxial compression", "r²SCAN+rVV10": 0.2, "PBEsol": 0.248, "RPBE": 0.198}, {"member": "no strain", "note": "Its own record lists a doubt, and the adatom is only metastable on the surface. A rearranged structure has an adsorption energy of -8.39 eV in r²SCAN+rVV10.", "r²SCAN+rVV10": 0.188, "PBEsol": 0.244, "RPBE": 0.186}, {"member": "1.5% of biaxial tension", "note": "Its own record lists a doubt, and the adatom is only metastable on the surface. A rearranged structure has an adsorption energy of -8.72 eV in r²SCAN+rVV10.", "r²SCAN+rVV10": 0.299, "PBEsol": 0.479, "RPBE": 0.292}, {"member": "3% of biaxial tension", "note": "Its own record lists a doubt, and the adatom is only metastable on the surface. A rearranged structure has an adsorption energy of -8.93 eV in r²SCAN+rVV10.", "r²SCAN+rVV10": 0.556, "PBEsol": 0.728, "RPBE": 0.561}], "agreement": {"margin": 0.02, "all methods": {"on_each_member's_sign": {"agree": 5, "disagree": 0}, "on_each_pair's_order": {"agree": 7, "disagree": 2, "too_close_to_tell": 1}}, "PBEsol against r²SCAN+rVV10": {"on_each_member's_sign": {"agree": 5, "disagree": 0}, "on_each_pair's_order": {"agree": 7, "disagree": 2, "too_close_to_tell": 1}, "mean_difference": 0.0804, "mean_absolute_difference_as_percent_of_the_mean_size": 34.0, "mean_absolute_difference_in_changes_between_members_as_percent_of_their_mean_size": 70.9}, "RPBE against r²SCAN+rVV10": {"on_each_member's_sign": {"agree": 5, "disagree": 0}, "on_each_pair's_order": {"agree": 9, "disagree": 0, "too_close_to_tell": 1}, "mean_difference": -0.0056, "mean_absolute_difference_as_percent_of_the_mean_size": 2.5, "mean_absolute_difference_in_changes_between_members_as_percent_of_their_mean_size": 7.1}}}, {"quantity": "barrier for exchange with a surface atom, in eV", "methods_and_checks": [{"for": ["3% of biaxial compression", "1.5% of biaxial compression", "1.5% of biaxial tension", "3% of biaxial tension"], "about": "Plane-wave PAW in the DFT code. Sites and paths were searched on a learned potential that was corrected to each member's first method, and were converged in every semilocal one, while any hybrid's values are single points. In an exchange the adatom takes a surface atom's place, and that atom becomes the adatom. On flat faces, mostly of metals, r²SCAN+rVV10's barriers have a median error of 26% against 87 measurements, which misses our mark of 20%. No strained, capped, alloyed or partly covered metal was among them."}, {"for": ["no strain"], "about": "Plane-wave PAW in the DFT code. Sites and paths were searched on a learned potential that was corrected to each member's first method, and were converged in every semilocal one, while any hybrid's values are single points. In an exchange the adatom takes a surface atom's place, and that atom becomes the adatom. On flat faces, mostly of metals, r²SCAN+rVV10's barriers have a median error of 26% against 87 measurements, which misses our mark of 20%."}], "members": [{"member": "3% of biaxial compression", "r²SCAN+rVV10": 0.502, "PBEsol": 0.521, "RPBE": 0.505}, {"member": "1.5% of biaxial compression", "r²SCAN+rVV10": 0.583, "PBEsol": 0.553, "RPBE": 0.52}, {"member": "no strain", "note": "Its own record lists a doubt, and the adatom is only metastable on the surface. A rearranged structure has an adsorption energy of -8.39 eV in r²SCAN+rVV10.", "r²SCAN+rVV10": 0.259, "PBEsol": 0.19, "RPBE": 0.226}, {"member": "1.5% of biaxial tension", "note": "Its own record lists a doubt, and the adatom is only metastable on the surface. A rearranged structure has an adsorption energy of -8.72 eV in r²SCAN+rVV10.", "r²SCAN+rVV10": 0.019, "PBEsol": 0.01}, {"member": "3% of biaxial tension", "note": "Its own record lists a doubt, and the adatom is only metastable on the surface. A rearranged structure has an adsorption energy of -8.93 eV in r²SCAN+rVV10.", "r²SCAN+rVV10": 0.023, "PBEsol": 0.001, "RPBE": 0.011}], "agreement": {"margin": 0.02, "all methods": {"on_each_member's_sign": {"agree": 3, "disagree": 0, "too_close_to_tell": 2}, "on_each_pair's_order": {"agree": 8, "disagree": 0, "too_close_to_tell": 2}}, "PBEsol against r²SCAN+rVV10": {"on_each_member's_sign": {"agree": 3, "disagree": 0, "too_close_to_tell": 2}, "on_each_pair's_order": {"agree": 9, "disagree": 0, "too_close_to_tell": 1}, "mean_difference": -0.0222, "mean_absolute_difference_as_percent_of_the_mean_size": 10.8, "mean_absolute_difference_in_changes_between_members_as_percent_of_their_mean_size": 12.3}, "RPBE against r²SCAN+rVV10": {"on_each_member's_sign": {"agree": 3, "disagree": 0, "too_close_to_tell": 1}, "on_each_pair's_order": {"agree": 5, "disagree": 0, "too_close_to_tell": 1}, "mean_difference": -0.0262, "mean_absolute_difference_as_percent_of_the_mean_size": 8.1, "mean_absolute_difference_in_changes_between_members_as_percent_of_their_mean_size": 11.4}}}, {"quantity": "adsorption energy, in eV", "methods_and_checks": ["Plane-wave PAW in the DFT code. Sites and paths were searched on a learned potential that was corrected to each member's first method, and were converged in every semilocal one, while any hybrid's values are single points. An adsorption energy is from the clean slab and the free atom, and is negative where the atom binds. Against 26 measured adsorption energies of metal atoms, nearly all on metals, r²SCAN+rVV10's median error is 26% (0.53 eV; always guessing the measured median gives 15%), and it binds too strongly in 21. That misses our mark of 10%."], "members": [{"member": "3% of biaxial compression", "r²SCAN+rVV10": -6.547, "PBEsol": -7.418, "RPBE": -6.092}, {"member": "1.5% of biaxial compression", "r²SCAN+rVV10": -6.638, "PBEsol": -7.493, "RPBE": -6.165}, {"member": "no strain", "note": "Its own record lists a doubt, and the adatom is only metastable on the surface. A rearranged structure has an adsorption energy of -8.39 eV in r²SCAN+rVV10.", "r²SCAN+rVV10": -6.72, "PBEsol": -7.561, "RPBE": -6.231}, {"member": "1.5% of biaxial tension", "note": "Its own record lists a doubt, and the adatom is only metastable on the surface. A rearranged structure has an adsorption energy of -8.72 eV in r²SCAN+rVV10.", "r²SCAN+rVV10": -6.913, "PBEsol": -7.888, "RPBE": -6.452}, {"member": "3% of biaxial tension", "note": "Its own record lists a doubt, and the adatom is only metastable on the surface. A rearranged structure has an adsorption energy of -8.93 eV in r²SCAN+rVV10.", "r²SCAN+rVV10": -7.325, "PBEsol": -8.279, "RPBE": -6.832}], "agreement": {"margin": 0.02, "all methods": {"on_each_member's_sign": {"agree": 5, "disagree": 0}, "on_each_pair's_order": {"agree": 10, "disagree": 0}}, "PBEsol against r²SCAN+rVV10": {"on_each_member's_sign": {"agree": 5, "disagree": 0}, "on_each_pair's_order": {"agree": 10, "disagree": 0}, "mean_difference": -0.899, "mean_absolute_difference_as_percent_of_the_mean_size": 13.2, "mean_absolute_difference_in_changes_between_members_as_percent_of_their_mean_size": 20.0}, "RPBE against r²SCAN+rVV10": {"on_each_member's_sign": {"agree": 5, "disagree": 0}, "on_each_pair's_order": {"agree": 10, "disagree": 0}, "mean_difference": 0.474, "mean_absolute_difference_as_percent_of_the_mean_size": 6.9, "mean_absolute_difference_in_changes_between_members_as_percent_of_their_mean_size": 5.7}}}]}